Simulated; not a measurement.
{"step": "TiH(NH)* → TiH* + NH*", "face": "TiN(100)", "about": "Part of a network of reactions for the thermal atomic layer deposition of TiN on itself. The slab was cut from the crystal at rev-vdW-DF2's lattice (a = 4.230 Å), and is 6.4 Å thick, with its lowest 50% of atoms held and N and Ti outermost. In rev-vdW-DF2 it had the lowest surface energy of 6 endings with the film's own formula, of 6 low-index faces that aren't polar, each in its smallest cell. In rev-vdW-DF2's tests of this slab with Cl, CO and an adatom, a finer k-mesh than the energies' moved an energy of adsorption by up to 0.03 eV (1.4%), a wider cell (where the site was the same) by 0.010 eV (0.5%), and more held layers by 0.12 eV (6.2%), where the percentages are of those energies' mean size. Its low work function can bring the program's warning of density in the vacuum, but 7.5 Å more vacuum moved the energies of NH₃, NH₂ and Br by under 0.001 eV (0.1% of their binding). Vibrations are taken on a rigid slab, so by the reduced mass the stretch of a bond to one of its N, other than H's, can be a quarter or more too low.", "method": "Plane-wave PAW DFT in our DFT code. rev-vdW-DF2 made the structures and vibrations, from starts that learned potentials proposed, and r²SCAN+rVV10, optB88-vdW and RPBE are single points on those structures. optB88-vdW is close kin to rev-vdW-DF2, so their agreement shows little, and RPBE has no dispersion, so it binds large fragments too weakly. A star marks what is adsorbed. Each fragment is alone in its cell on a clean face, where a film that grows is crowded and rough. Energies are electronic, with no zero-point energy unless they say so. The slab is Ti48N48, with its lowest 48 atoms held, in a cell of 1.07 nm² by 22.5 Å, with a dipole correction. Its k-mesh is 2×2 shifted for structures and 3×3 for energies, which are extrapolated from a Gaussian smearing of 0.2 eV. Each energy had a search for lower electronic states. rev-vdW-DF2's also tested for a magnet, and the other methods have spin only where it found one. Wavenumbers are with the slab held still, so by the reduced mass the stretch of a bond to one of its atoms is too low, by up to about half where that atom is much the lighter. Reactants and products are each at their lowest found, and apart, from runs that aren't among those timed here. Atoms count as bonded within 1.22 times the sum of their covalent radii plus 0.1 Å, and hollows of different stacking aren't told apart.", "search": "The learned potential PET-MAD began 18 scans and 40 guesses with the bonds half made, and refined the lowest, which it also tried at 24 other places. Another learned potential climbed from 32 copies of the lowest tops. DFT tried 2 of the lowest paths, and a lower one may exist. Moves between sites and conformers are taken to be faster than the step. One calculator jumped between all these structures, which is the likely cause of any warning on its trajectory's energy.", "known_errors": ["Against 15 barriers of small molecules on Ru, Rh, Ir and NiAl, derived from measurements (three are those of functionals that match molecular beams, one of them RPBE), the mean absolute error was 0.41 eV (46% of the mean size) in rev-vdW-DF2, 0.50 (55%) in r²SCAN+rVV10, 0.35 (39%) in optB88-vdW and 0.16 (18%) in RPBE. On average rev-vdW-DF2 put the 7 from the gas 0.56 eV (77%) too low, the 5 splittings on the surface 0.29 eV (31%) too low and the 3 recombinations 0.28 eV (22%) too high. In rev-vdW-DF2, 29 differences between them of over 0.2 eV (0.87 on average) were 58% off, and 86% had the right sign. So rev-vdW-DF2 missed our pass mark (0.2 eV and 25%, with differences under 50% off and 85% right in sign). RPBE met it. Trends between faces are barely tested. No measured case had a halogen, a precursor or a large ligand, or was on Mo or a silicide.", "In all 26 whole reactions that were checked against tabulated enthalpies (of metal halides, carbonyls and RuO₄), all four methods put the way from the gaseous precursor to the film too far uphill, by a mean 1.6 to 1.9 eV a molecule (47% to 57% of the mean size). Their spread doesn't show this error, and how it's shared among the steps is unknown.", "A random 162 steps were searched again on PET-MAD alone, about three times as hard and from another seed. In rev-vdW-DF2 its top was over 0.1 eV lower (about 14% of a typical barrier) in 24, and that much higher in 11. Only 10 of the lower ones were converged saddles that lead to the products, and those were at most 0.5 eV lower.", "As a test of the program alone, VASP made r²SCAN+rVV10 single points on the same structures for 1099 steps of smaller fragments without spin. Its barriers differed from our DFT code's by a mean 0.004 eV (0.6% of their mean size), and by at most 0.03."], "outcome": "The top is a saddle that was converged on DFT's forces, with a negative curvature along its mode. DFT relaxations from its two sides gave the structures before and after it. Those could stop at 0.05 eV/Å, so either may be a shelf and no true minimum.", "top_above_the_reactants_eV": {"rev-vdW-DF2": 2.52, "r²SCAN+rVV10": 2.46, "optB88-vdW": 2.45, "RPBE": 2.32, "range": "0.20 eV, 8% of their mean size (0.07 eV without RPBE)"}, "reaction_energy_eV": {"rev-vdW-DF2": 2.38, "r²SCAN+rVV10": 2.3, "optB88-vdW": 2.3, "RPBE": 2.16, "range": "0.22 eV, 10% of their mean size (0.08 eV without RPBE)", "signs": "agree"}, "rates": {"about": "By transition-state theory, at kT/h over the highest in free energy of the top and the two sides, with no tunnelling, diffusion or count of equivalent paths. Where two fragments meet, a constant is per site, and is to be multiplied by both coverages. The adsorbate's atoms vibrate harmonically on a rigid slab, with imaginary modes and those under 50 cm⁻¹ raised to that, which understates the entropy of what is loosely bound.", "°C": [200, 300, 400], "forward": {"rev-vdW-DF2_zero_point_change_to_the_top_eV": -0.01, "rev-vdW-DF2_prefactor_over_the_top_at_300_°C_per_s": "4.0e+12", "log10_rate_constant_per_s": {"rev-vdW-DF2": [-14.1, -9.5, -6.2], "r²SCAN+rVV10": [-13.5, -8.9, -5.7], "optB88-vdW": [-13.4, -8.8, -5.6], "RPBE": [-12.0, -7.7, -4.7], "range": [2.1, 1.8, 1.5], "range_without_RPBE": [0.7, 0.7, 0.6]}}, "backward": {"rev-vdW-DF2_zero_point_change_to_the_top_eV": 0.0, "rev-vdW-DF2_prefactor_over_the_top_at_300_°C_per_s": "2.1e+12", "log10_rate_constant_per_s": {"rev-vdW-DF2": [10.9, 11.1, 11.3], "r²SCAN+rVV10": [10.6, 10.9, 11.1], "optB88-vdW": [10.8, 11.1, 11.3], "RPBE": [10.6, 10.9, 11.2], "range": [0.3, 0.2, 0.2], "range_without_RPBE": [0.3, 0.2, 0.2]}}}, "in_rev-vdW-DF2": {"apart": {"TiH(NH)*": "Ti to 1 N and 4 Ti; H to 1 Ti; N to 1 Ti", "TiH*": "Ti to 1 N and 4 Ti; H to 1 Ti", "NH*": "N to 1 Ti"}, "along_the_path": {"before": {"eV_against_the_top_on_the_structures_mesh": -2.58, "parting_Ti1–N3_Å": 1.84, "bonded": "Ti to 1 N and 4 Ti; H to 1 Ti; N to 1 Ti"}, "top": {"eV_against_the_top_on_the_structures_mesh": 0.0, "parting_Ti1–N3_Å": 3.92, "bonded": "Ti to 1 N and 3 Ti; H to 1 Ti; N to 1 Ti"}, "after": {"eV_against_the_top_on_the_structures_mesh": -0.09, "parting_Ti1–N3_Å": 4.47, "bonded": "Ti to 1 N and 4 Ti; H to 1 Ti; N to 1 Ti"}}, "at_the_top": {"bonds_to_the_slab_Å": {"Ti1–N(s)": [1.91], "Ti1–Ti(s)": [2.6, 2.62, 3.38], "H2–Ti(s)": [1.94], "N3–Ti(s)": [1.73]}, "own_bonds_Å": {"Ti1–H2": 1.82, "N3–H4": 1.02}, "bader_charge_e": -0.44, "bader_charges_e": {"Ti1": 0.99, "H2": -0.56, "N3": -1.21, "H4": 0.34}, "work_function_eV": {"clean": 3.17, "with_it": 3.43}, "d_band_centre_of_the_bonded_atoms_when_clean_eV": 0.79, "moment_of_the_cell_μB": 1.23, "largest_move_of_a_slab_atom_Å": 0.64, "wavenumbers_cm-1": "41i 138 156 162 279 458 474 519 759 1023 1367 3465", "structure_Å": "Ti1 0.00 0.00 1.79; H2 1.50 1.03 1.87; N3 2.25 -3.18 2.21; H4 2.30 -3.23 3.23; Ti(s) 1.52 1.05 -0.07; Ti(s) -2.79 0.11 -0.11; Ti(s) -0.27 -1.70 -0.16; N(s) -0.63 0.51 0.06; Ti(s) 2.26 -3.19 0.49"}}, "run_times": ["a search for a fragment's poses with the learned potential PET-MAD (100 atoms): 133 s on 16 vCPUs (AMD EPYC).", "a search for a step's saddles with the learned potential PET-MAD (100 atoms): 1,109 s on 16 vCPUs (AMD EPYC).", "rev-vdW-DF2 search for a saddle and its ends in our DFT code, with the learned potential PET-MAD choosing the steps (100 atoms): 1,989 s on 16 vCPUs (AMD EPYC).", "rev-vdW-DF2 relaxation of a slab in our DFT code (96 atoms): 72 s on 16 vCPUs (Intel Xeon).", "rev-vdW-DF2 single point on a slab in our DFT code, with a search for lower electronic states, 3 runs (96 to 100 atoms): 50 to 1,538 s each on 16 vCPUs (AMD EPYC, Intel Xeon).", "r²SCAN+rVV10 single point on a slab in our DFT code, with a search for lower electronic states, 2 runs (96 to 100 atoms): 131 to 584 s each on 16 vCPUs (AMD EPYC).", "optB88-vdW single point on a slab in our DFT code, with a search for lower electronic states, 2 runs (96 to 100 atoms): 105 to 406 s each on 16 vCPUs (AMD EPYC, Intel Xeon).", "RPBE single point on a slab in our DFT code, with a search for lower electronic states, 2 runs (96 to 100 atoms): 47 to 334 s each on 16 vCPUs (AMD EPYC, Intel Xeon).", "searches for saddles and their ends with a learned potential, and not DFT (100 atoms): 27 s on one shared H100.", "rev-vdW-DF2 force constants of an adsorbate by finite differences in our DFT code (100 atoms): 540 s on 16 vCPUs (AMD EPYC)."]}